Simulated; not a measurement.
{"formula": "RhIr2Al8", "space_group": "Immm", "property": "plasma frequency and Fermi velocity", "method": {"name": "r²SCAN", "program": "The DFT code and BoltzTraP2 26.3.1", "known_error": "In our tests on 28 metals, its plasma frequencies missed the measured ones by 13% in the median and were mostly too high, most of all in the magnets Fe and FeSn, at 1.7 and 2.6 times the measured."}, "notes": ["BoltzTraP2 interpolated the bands from 1513 irreducible k-points. The sums over the Fermi surface are at 300 K, without spin–orbit coupling. The plasma frequency is Drude's, unscreened. All electrons are taken to have one mean free path λ, which isn't calculated. Correlations that make electrons heavier are left out."], "structure": {"cell": {"a": 3.968, "b": 7.195, "c": 11.472}, "sites": [["Rh", "2a", 0, 0, 0], ["Ir", "4i", 0, 0, 0.3095], ["Al", "4h", 0, 0.1909, 0.5], ["Al", "4j", 0.5, 0, 0.1479], ["Al", "8l", 0, 0.2752, 0.1611]], "relaxed_in": "r²SCAN", "starting_structure": "a calculated one from the Alexandria database"}, "values": {"plasma_frequency_eV": 3.62, "rms_fermi_velocity_1e5_m_per_s": 5.9, "resistivity_times_mean_free_path_1e-16_ohm_m2": 24.1, "lowest_plasma_frequency_eV": 2.99, "highest_plasma_frequency_eV": 4.5, "resistivity_times_mean_free_path_along_best_axis_1e-16_ohm_m2": 17.2, "resistivity_times_mean_free_path_along_worst_axis_1e-16_ohm_m2": 30.6}, "ground_state": {"method": "r²SCAN", "program": "dft", "energy_above_hull_meV_per_atom": 88, "magnetic_order": "none"}, "notes_on_the_results": {"notes": ["The plasma frequency is 4.50 eV along a, 3.16 along c and 2.99 along b, with a root mean square of 3.62. On their own k-mesh, these sums have 0.21 states per eV and atom at the Fermi level.", "The resistivity times λ is 17.2 × 10⁻¹⁶ Ω m² along a, 29.9 along b and 30.6 along c, with a harmonic mean of 24.1."]}, "run_times": {"this_property": ["r²SCAN single point with band energies, 7 runs (11 atoms, 300 k-points): from 7 s (bands at 93 k-points) to 14 s (bands at 320 k-points) on 16 vCPUs (AMD EPYC), summing to 78 s.", "BoltzTraP2, band interpolation and Boltzmann transport, 4 runs (11 atoms, 4 bands): from 8 s (93 irreducible k-points) to 15 s (1,513 irreducible k-points) on 4 vCPUs (AMD EPYC), summing to 42 s.", "Together these used 24 vCPU-minutes."]}}